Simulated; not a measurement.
{"formula": "Cs3Ca2PaSe6", "space_group": "C2/m", "property": "Bader charges", "method": {"name": "r²SCAN+rVV10, with Bader's analysis of the density", "program": "our DFT code", "known_error": "In our tests on over 100 crystals, our DFT code's and VASP's mean charges of an element differed by 0.01 e in the median, and by about 0.3 e at most, in perchlorates, where our DFT code's match a calculation with all the electrons."}, "notes": ["A Bader charge is not an oxidation state: in a salt it's usually smaller, and in an alloy it also counts how the atoms share the space.", "Our own script averages the atoms' charges, and gives any maximum of the density on a bond between two like atoms of a non-metal or metalloid to those atoms.", "The values leave out spin–orbit coupling.", "The remaining notes are on the crystal's structure and ground state.", "Few compounds of Pa have been made, so a missing competing phase is likelier than usual.", "The gap in r²SCAN+rVV10 is typically 20 to 30% too narrow, by our tests.", "With spin–orbit coupling a gap in r²SCAN+rVV10 is usually too narrow, so it needn't be nearer the real one than the gap without."], "values": {"mean_charges_e": {"Cs": 0.77, "Ca": 1.51, "Pa": 2.21, "Se": -1.26}, "mean_basin_volumes_Å3": {"Cs": 37.5, "Ca": 14.3, "Pa": 20.1, "Se": 38.8}}, "structure": {"cell": {"a": 7.415, "b": 12.826, "c": 8.637, "beta": 106.48}, "sites": [["Cs", "2a", 0, 0, 0], ["Cs", "4g", 0, 0.3254, 0], ["Ca", "4h", 0, 0.166, 0.5], ["Pa", "2d", 0, 0.5, 0.5], ["Se", "4i", 0.2503, 0, 0.6903], ["Se", "8j", 0.2191, 0.3429, 0.6864]], "relaxed_in": "r²SCAN+rVV10", "starting_structure": "a calculated one from the Alexandria database"}, "ground_state": {"method": "r²SCAN+rVV10", "program": "our DFT code", "energy_above_hull_meV_per_atom": 0, "magnetic_order": "none"}, "run_times": {"this_property": ["Our DFT code, r²SCAN+rVV10 single point with Bader charges (12 atoms, 100 k-points): 18 s on 16 vCPUs (AMD EPYC)."]}}